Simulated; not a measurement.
{"formula": "CrOCl", "space_group": "Pmmn", "property": "band gap and magnetic moments under pressure", "method": {"name": "r²SCAN+U+rVV10 (U = 1 eV on Cr), from cells of slightly less and more volume with the shape and atoms relaxed, at 0 K", "program": "dft", "known_error": "In our tests of r²SCAN on nine mostly stiff crystals without moments, the gap's dE/d ln V was on average 1.0 eV from the measured one and its dE/dP 7 meV per GPa, though a soft crystal's error per GPa can be many times that, and those tests say nothing of a magnet's slopes."}, "notes": ["Its molecules, chains or layers are only weakly bound to one another, so the modulus, and any slope per GPa, is rough.", "The remaining notes are on the crystal's structure and ground state.", "In our tests on oxides, the gap in r²SCAN with a U missed measured ones by 0.5 eV on average, and was about as often too wide as too narrow.", "r²SCAN+U+rVV10 can choose the wrong magnetic order, or give one to a crystal that really has none."], "caution": "Some of these results are doubtful; see the notes after them.", "values": {"gap_slope_with_pressure_meV_per_GPa": -10.2, "gap_slope_with_log_volume_eV": 0.32, "least_direct_gap_slope_with_log_volume_eV": 0.09, "log_moment_slope_with_log_volume": 0.04, "hydrostatic_bulk_modulus_GPa": 31.5}, "measured": ["Measured: bulk modulus 29 GPa (orthorhombic FeOCl-type layered ambient phase, single crystal, single-crystal x-ray diffraction in diamond anvil cell)."], "structure": {"origin_choice": 2, "cell": {"a": 3.19, "b": 3.858, "c": 7.706}, "sites": [["Cr", "2a", 0.25, 0.25, 0.1091], ["O", "2b", 0.25, 0.75, 0.0538], ["Cl", "2b", 0.25, 0.75, 0.6713]], "relaxed_in": "r²SCAN+U+rVV10 (U = 1 eV on Cr)", "starting_structure": "a calculated one from the Materials Project"}, "ground_state": {"method": "r²SCAN+U+rVV10", "program": "dft", "energy_above_hull_meV_per_atom": 24, "band_gap_eV": 1.87, "magnetic_order": "ferromagnetic", "kind_of_order_is_decided_in_this_method": false}, "notes_on_the_results": {"notes": ["With 2% less and more volume (steps of 0.02 in ln V), and the shape and atoms relaxed, in the same magnetic order, the pressure changes by +0.72 and −0.54 GPa, which is a bulk modulus of 31.5 GPa. Each 1% of volume changes a by 0.07%, b by 0.07% and c by 0.86%.", "The r²SCAN+U+rVV10 gap changes by −5 meV when squeezed and by +8 meV when stretched, so dE/d ln V is 0.32 eV and dE/dP is −10.2 meV per GPa.", "The least direct gap changes by −1 meV when squeezed and by +3 meV when stretched, so its dE/d ln V is 0.09 eV and its dE/dP is −3.0 meV per GPa. The two sides differ, so that slope is rough.", "The integral of the spin density's size, which is 1.04 μB per atom, changes by −0.09% when squeezed and by +0.08% when stretched, so d ln m/d ln V is 0.04. The net moment doesn't change.", "A slope of under 1 eV in the volume is within the method's error, so even its sign is unsure.", "The remaining notes are on the crystal's structure and ground state.", "The magnetic order is undecided, since the lowest states are too close to rank with confidence.", "The gap depends on the order: in r²SCAN+U+rVV10 and on the same k-points, another state, with opposed spins and no net moment, has a gap that is 0.10 eV wider."]}, "run_times": {"this_property": ["r²SCAN+U+rVV10 relaxation in a fixed cell, 6 runs (6 atoms, 384 k-points, spin-polarised): from 6 s (1 step) to 12 s (4 steps) on 16 vCPUs (AMD EPYC), summing to 54 s.", "r²SCAN+U+rVV10 single point with band energies, 3 runs (6 atoms, 384 k-points, spin-polarised): from 9 s (bands at 81 k-points) to 9 s (bands at 75 k-points) on 16 vCPUs (AMD EPYC), summing to 27 s.", "Together these used 22 vCPU-minutes."]}}